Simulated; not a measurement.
{"formula": "PbGe(PO4)2", "space_group": "C2/c", "property": "Seebeck coefficient against doping and temperature", "of": {"carriers": "holes"}, "method": {"name": "Boltzmann equation at a constant relaxation time, on HSE06's bands with spin–orbit coupling, as our own script fitted them to its levels and r²SCAN's", "program": "The DFT code and BoltzTraP2 26.3.1", "known_error": "In our only tests with gaps over 1 eV in r²SCAN, on three oxides and TiCoSb, whose gaps reach 2.2 eV, it fell short of all 14 measured coefficients, typically by a third."}, "notes": ["BoltzTraP2 interpolated the bands from 124 k-points that symmetry leaves distinct, and misses further points near the edges by about 1 meV.", "Each mass is that of one parabolic band with as many holes and the same conductivity or Seebeck coefficient.", "The values without an axis are for grains of all orientations side by side. In so low a symmetry the axes are the conductivity's principal ones, which are found anew at each doping and temperature.", "While one sign of carrier conducts, the coefficient depends on how the relaxation time changes with energy, and not on its length. The second set of values has scattering in proportion to the density of states, which in doped crystals missed measurements by more, nearly always falling short, and sometimes had the wrong sign.", "Doping only moves the Fermi level in the static crystal's bands, which is crude at 10²¹ per cm³. Phonon drag and polarons are left out, and whether the crystal can be so doped or so heated isn't calculated.", "The remaining notes are on the crystal's structure and ground state.", "The gap in r²SCAN is typically 20 to 30% too narrow, by our tests.", "With spin–orbit coupling a gap in r²SCAN is usually too narrow, so it needn't be nearer the real one than the gap without."], "caution": "Some of these results are doubtful; see the notes after them.", "structure": {"cell": {"a": 16.518, "b": 5.065, "c": 7.979, "beta": 115.11}, "sites": [["Pb", "4e", 0, 0.673, 0.25], ["Ge", "4c", 0.25, 0.25, 0], ["P", "8f", 0.1494, 0.2395, 0.2649], ["O", "8f", 0.0554, 0.2852, 0.1173], ["O", "8f", 0.1515, 0.0272, 0.8641], ["O", "8f", 0.1694, 0.4643, 0.4105], ["O", "8f", 0.2234, 0.2309, 0.1996]], "relaxed_in": "r²SCAN", "starting_structure": "a calculated one from the Materials Cloud three-dimensional crystals database, as copied in the data set Massive Atomic Diversity"}, "values": {"net_doping_per_cm3": [1e+18, 1e+19, 1e+20, 1e+21], "seebeck_coefficient_microvolt_per_K": {"300 K": [646, 449, 261, 115], "600 K": [744, 546, 349, 160], "900 K": [781, 582, 384, 188]}, "seebeck_coefficient_with_scattering_by_density_of_states_microvolt_per_K": {"300 K": [553, 356, 168, 51], "600 K": [681, 483, 289, 131], "900 K": [752, 554, 358, 180]}, "seebeck_coefficient_by_axis_microvolt_per_K": {"best conducting": {"300 K": [653, 456, 268, 120], "600 K": [750, 551, 354, 163], "900 K": [783, 584, 386, 188]}, "second": {"300 K": [669, 472, 282, 122], "600 K": [753, 554, 357, 163], "900 K": [784, 586, 388, 190]}, "third": {"300 K": [595, 398, 207, 65], "600 K": [696, 498, 302, 123], "900 K": [757, 559, 362, 177]}}, "conductivity_over_relaxation_time_1e18_per_ohm_m_s": {"300 K": [0.0099, 0.098, 0.94, 7.0], "600 K": [0.0068, 0.068, 0.67, 5.8], "900 K": [0.0056, 0.055, 0.55, 5.0]}, "conductivity_over_relaxation_time_by_axis_1e18_per_ohm_m_s": {"best conducting": {"300 K": [0.019, 0.19, 1.8, 14], "600 K": [0.014, 0.14, 1.3, 12], "900 K": [0.011, 0.11, 1.1, 10]}, "second": {"300 K": [0.0058, 0.058, 0.56, 4.7], "600 K": [0.0045, 0.045, 0.45, 4.0], "900 K": [0.0038, 0.038, 0.38, 3.4]}, "third": {"300 K": [0.0052, 0.052, 0.46, 2.1], "600 K": [0.0023, 0.023, 0.22, 1.6], "900 K": [0.0016, 0.016, 0.16, 1.3]}}, "fermi_level_below_the_valence_band_top_eV": {"300 K": [-0.13, -0.07, 0.0, 0.08], "600 K": [-0.33, -0.21, -0.09, 0.05], "900 K": [-0.54, -0.36, -0.18, 0.01]}, "conductivity_mass_in_electron_masses": {"300 K": [2.8, 2.9, 3.0, 4.0], "600 K": [4.1, 4.1, 4.2, 4.8], "900 K": [5.1, 5.1, 5.1, 5.6]}, "seebeck_mass_in_electron_masses": {"300 K": [3.3, 3.3, 3.5, 4.3], "600 K": [3.5, 3.5, 3.5, 3.3], "900 K": [3.1, 3.1, 3.1, 2.9]}, "highest_power_factor_over_relaxation_time_1e10_W_per_m_K2_s": {"300 K": 9.7, "600 K": 15, "900 K": 18}, "doping_at_that_power_factor_per_cm3": {"300 K": 7e+20, "600 K": 8e+20, "900 K": 1e+21}, "seebeck_coefficient_at_that_power_factor_microvolt_per_K": {"300 K": 139, "600 K": 181, "900 K": 188}, "gap_of_these_bands_eV": 5.42}, "ground_state": {"method": "r²SCAN", "program": "dft", "energy_above_hull_meV_per_atom": 0, "magnetic_order": "none"}, "notes_on_the_results": {"notes": ["The bands are r²SCAN's, corrected by a fit to HSE06's own levels at 37 k-points. Near the edges the fit misses a point that is left out of it by about 7 meV, on average.", "The bands have a gap of 5.42 eV, against a gap of 4.44 eV in r²SCAN with spin–orbit coupling.", "Within 0.3 eV of their top, the valence bands have maxima at the zone-boundary point k = (1, 0, 0) (one valley). Here k is in the reciprocal axes of the conventional cell. Valleys with a barrier of under 15 meV between them count as one.", "The highest power factor is sought among the dopings of 10¹⁷ to 10²¹ per cm³ that give the coefficient the carriers' own sign, and leave the Fermi level within 0.5 eV of the gap. At 900 K it is still rising at one of those limits."]}, "run_times": {"this_property": ["r²SCAN+SOC single point with band energies, 5 runs (24 atoms, 36 k-points): from 18 s (bands at 7 k-points) to 43 s (bands at 49 k-points) on 16 vCPUs (AMD EPYC), summing to 2.6 min.", "Gaussian-process model of a hybrid's correction to the bands, 3 runs: 1 to 2 s each on 4 vCPUs (AMD EPYC), summing to 4 s.", "HSE06+SOC single point with band energies, 3 runs (24 atoms, 16 k-points, light settings): from 67 s (bands at 9 k-points) to 90 s (bands at 12 k-points) on 32 vCPUs (AMD EPYC), summing to 3.8 min.", "BoltzTraP2, band interpolation and Boltzmann transport (24 atoms, 13 bands, 124 irreducible k-points): 4 s on 4 vCPUs (AMD EPYC).", "BoltzTraP2, band interpolation and search for valleys (24 atoms, 13 bands, 124 irreducible k-points): 2 s on 4 vCPUs (AMD EPYC).", "Together these used 2.7 vCPU-hours."]}}